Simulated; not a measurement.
{"formula": "CsDyMnBr6", "space_group": "P312", "property": "band gap", "method": {"name": "HSE06, without phonons or spin–orbit coupling", "program": "our DFT code", "known_error": "We have no test on such salts of divalent manganese, and in our tests on ten ionic halides without moments, to which it gave 4 to 6 eV, HSE06 was 1.1 to 2.6 eV narrower than the measured band gap."}, "notes": ["The least direct gap is taken within one spin.", "HSE06's band edges were sought on its k-mesh, at points where the ground state's bands lie at or near their edges, and where its own levels pointed to a narrower gap. So a place that symmetry doesn't fix is usually taken from those bands, and is only rough.", "Real 4f levels can lie within the gap, and absorb light below it.", "Excitations within a partly filled d shell can absorb light far below this gap.", "Coordinates of k are in the reciprocal axes of the conventional cell.", "The remaining notes are on the crystal's structure and ground state.", "Dy is calculated as trivalent, with its 4f electrons held in the core, so their moment and levels are left out. Its PAW file is pslibrary's, regenerated with an added f projector that was set by agreement with VASP.", "r²SCAN+U+rVV10 can choose the wrong magnetic order, or give one to a crystal that really has none."], "caution": "The crystal's structure or ground state is in some doubt; see the notes after the results.", "structure": {"cell": {"a": 7.052, "c": 8.054}, "sites": [["Cs", "1a", 0, 0, 0], ["Dy", "1d", "1/3", "2/3", 0.5], ["Mn", "1f", "2/3", "1/3", 0.5], ["Br", "6l", 0.3729, 0.0096, 0.303]], "relaxed_in": "r²SCAN+U+rVV10 (U = 1.7 eV on Mn)", "starting_structure": "a calculated one from the Alexandria database"}, "values": {"band_gap_eV": 4.86, "gap_type": "indirect, but nearly direct", "valence_top_at": "near k = (0, 0, 0.14)", "conduction_bottom_at": "Γ", "least_direct_gap_eV": 4.87, "least_direct_gap_at": "Γ", "sizes_of_the_largest_moments_within_atomic_spheres_μB": {"Mn": 4.57}}, "ground_state": {"method": "r²SCAN+U+rVV10", "program": "our DFT code", "energy_above_hull_meV_per_atom": 45, "band_gap_eV": 4.13, "magnetic_order_without_4f_moments": "ferromagnetic", "kind_of_order_is_decided_in_this_method": false}, "notes_on_the_results": {"notes": ["At their nearest, the two edges' k-points lie 0.11 Å⁻¹ apart.", "Both edges belong to the majority spin.", "The remaining notes are on the crystal's structure and ground state.", "The magnetic order is undecided, since the lowest states are too close to rank with confidence. The spins lie 7.1 Å or more apart and hardly couple, so they would be paramagnetic at all but the lowest temperatures.", "The gap depends on the order: in r²SCAN+U+rVV10 and on the same k-points, another state, with opposed spins and no net moment, has a gap that is 0.14 eV wider."]}, "run_times": {"this_property": ["Our DFT code, HSE06 single point with band energies (9 atoms, 3×3×3 k-mesh, bands at 7 k-points, spin-polarised): 3.5 min on 16 vCPUs (Intel Xeon)."]}}